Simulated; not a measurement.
{"property": "segregation of a dopant, solute or vacancy to a planar fault", "host": "Al", "host_structure": "fcc", "fault": "intrinsic stacking fault on (1 1 1)", "guest": "Bi on a site of Al", "series": ["Guests on sites of Al at the intrinsic stacking fault on (1 1 1) in fcc Al"], "definition": "A segregation energy is that of the cell with the guest at a site, less that with it at the reference, 12.7 Å from the fault's middle. A negative one means that the fault binds the guest.", "method": "r²SCAN in VASP 6.6.1, with plane waves and PAW, in a fixed periodic cell of 132 sites, in which the faults lie 25 Å apart and the guest 9.8 Å from its images. The learned potential PET-MAD, which knows no charge, relaxed 15 starts, with the guest or its neighbours pushed off each site. r²SCAN relaxed every atom, from each ideal site, with no shake to break a start's symmetry. It took the PAW files Al and Bi_d, and our own optimiser moved the atoms. Any Bader charges are critic2's, on VASP's grid, and any moments are within the PAW spheres. The plane waves had a cutoff of 350 eV, with Gaussian smearing of 0.2 eV, and energies are taken to zero width. It was relaxed on 4×4×1 k-points, and its energy is on 10×10×3. Each final structure was run with and without spin, on the coarser mesh, and the lower state kept. PBEsol and RPBE repeated the main sites as single points on r²SCAN's structures, at 350 and 350 eV. The structures were scaled by 1.007 for PBEsol and 1.018 for RPBE, which brings the pure host to that functional's own volume. There is no spin–orbit coupling, and no vibration or temperature. Neighbours are listed out to 3.44 Å, or to 1.22 times the nearest one's distance if that is more. The clean fault's and the perfect crystal's values are from smaller cells, with their own meshes and cutoffs.", "known_errors": "No segregation energy has been checked directly. The changes that they imply in an intrinsic fault's energy missed their check against four measured alloys of Cu and Ag, with 5 to 10% of solute: all fell, as measured, but the median error was 75% (8 mJ/m²), and the three of Cu fell too far. Wider or longer cells, or denser k-meshes, moved the energies of ten substitutional solutes in nonmagnetic elemental metals by 0.005 eV (5%) on average, and at most by 0.02. Larger cells weren't tried in compounds. A search with three times the starts and no symmetry changed one of 13 cases drawn at random, none of them an interstitial, by over 0.01 eV. That was Ni in TiN, by 0.06, which can leave its site in several directions. A metal's expansion is an estimate, corrected by the finer mesh's stress and a guessed stiffness, and can differ by 0.05 Å from its relaxed structure's. Any checks and tests that are quoted were made in another program, our DFT code, on like cells. On six nonmagnetic solutes in metals, the two programs' segregation energies differed on average by 0.005 eV (6%) in r²SCAN, and 0.006 (9%) in PBEsol and RPBE.", "segregation_energy_on_the_site_nearest_the_fault's_middle_eV": {"r2SCAN": -0.154, "PBEsol": -0.156, "RPBE": -0.158}, "agreement": "The methods agree on the sign. They span 0.004, or 3% of their mean size.", "sites": [{"height_ang": -1.17, "segregation_energy_eV": {"r2SCAN": -0.154, "PBEsol": -0.156, "RPBE": -0.158}, "r2SCAN": {"without_the_guest": {"stacking": "hexagonal", "neighbours_ang": "6 Al at 2.821, 3 Al at 2.832, 3 Al at 2.846"}, "neighbours_ang": "6 Al at 2.938, 3 Al at 2.965, 3 Al at 2.995", "move_off_the_site_ang": 0.02, "bader_charge_e": -1.1, "segregation_on_the_coarser_mesh_eV": -0.137}}, {"height_ang": -3.48, "segregation_energy_eV": {"r2SCAN": -0.025, "PBEsol": -0.028, "RPBE": -0.029}, "r2SCAN": {"without_the_guest": {"stacking": "cubic", "neighbours_ang": "3 Al at 2.816, 6 Al at 2.821, 3 Al at 2.832"}, "neighbours_ang": "6 Al at 2.938, 3 Al at 2.956, 3 Al at 2.985", "move_off_the_site_ang": 0.02, "bader_charge_e": -1.1, "segregation_on_the_coarser_mesh_eV": -0.017}}, {"height_ang": -5.78, "segregation_energy_eV": {"r2SCAN": -0.029}, "r2SCAN": {"without_the_guest": {"stacking": "cubic", "neighbours_ang": "3 Al at 2.816, 9 Al at 2.821"}, "neighbours_ang": "6 Al at 2.937, 3 Al at 2.965, 3 Al at 2.977", "move_off_the_site_ang": 0.01, "bader_charge_e": -1.1, "segregation_on_the_coarser_mesh_eV": -0.032}}, {"height_ang": -10.39, "segregation_energy_eV": {"r2SCAN": 0.004}, "r2SCAN": {"without_the_guest": {"stacking": "cubic", "neighbours_ang": "12 Al at 2.822"}, "neighbours_ang": "6 Al at 2.938, 6 Al at 2.969", "move_off_the_site_ang": 0.0, "bader_charge_e": -1.1, "segregation_on_the_coarser_mesh_eV": 0.006}}, {"height_ang": -12.69, "role": "the reference", "stands_at_eV": 0.0, "r2SCAN": {"without_the_guest": {"stacking": "cubic", "neighbours_ang": "12 Al at 2.822"}, "neighbours_ang": "6 Al at 2.937, 6 Al at 2.968", "move_off_the_site_ang": 0.0, "bader_charge_e": -1.1}}], "change_in_the_fault's_energy_for_each_percent_of_those_sites_mJ_per_m2": {"about": "It's an estimate for dilute guests spread at random, with no segregation. One part sums the energies on the 6 atomic planes of Al nearest the fault, and is uncertain by about 0.7, from the reference alone. The other is from the clean fault's energies in our DFT code under biaxial strains of ±2%, as each per cent changes the lattice by +0.396%, taken as alike along all axes.", "r2SCAN": -9.8, "its_parts": {"from_the_sites": -9.7, "from_the_lattice": -0.1}}, "relaxation_volume_at_the_reference_from_the_cell's_pressure_r2SCAN_ang3": 18.9, "clean_fault_r2SCAN": {"energy_mJ_per_m2": 161, "expansion_along_the_normal_ang": 0.05, "volume_for_each_site_ang3": 15.9}, "perfect_crystal_r2SCAN": {"space_group": "Fm-3m (225)", "unstrained_cell_to_which_the_indices_refer": {"a_ang": 3.989, "b_ang": 3.989, "c_ang": 3.989, "alpha": 90.0, "beta": 90.0, "gamma": 90.0}, "bulk_modulus_at_fixed_shape_and_sites_GPa": 93}, "structures_r2SCAN": {"about": "The atoms are those nearest the guest, in Å from it, with z along the fault's normal.", "cell_ang": [[8.462, -4.885, 0.0], [0.0, 9.771, 0.0], [0.0, 0.0, 25.387]], "at_a_height_of_-1.17_ang": ["Bi 0.000 0.000 0.000", "Al 1.486 2.534 0.023", "Al 2.938 0.020 0.023", "Al -1.452 -2.554 0.023", "Al 1.452 -2.554 0.023", "Al -2.938 0.020 0.023", "Al -1.486 2.534 0.023", "Al 1.479 0.854 -2.424", "Al 0.000 -1.708 -2.424", "Al -1.479 0.854 -2.424", "Al 1.466 0.847 2.470", "Al 0.000 -1.693 2.470", "Al -1.466 0.847 2.470", "Al -2.800 -1.616 -2.303", "Al 2.800 -1.616 -2.303", "Al 0.000 3.233 -2.303", "Al -2.798 -1.615 2.359", "Al 2.798 -1.615 2.359", "Al 0.000 3.231 2.359", "Al 0.000 0.000 4.705", "Al -4.216 -2.434 0.023", "Al 0.000 4.868 0.023", "Al 4.216 -2.434 0.023", "Al 1.405 -4.101 -2.322", "Al -2.849 3.268 -2.322", "Al -1.412 -0.816 -4.647", "Al 0.000 1.631 -4.647", "Al 1.412 -0.816 -4.647", "Al 1.407 -4.099 2.379", "Al -2.846 3.268 2.379"], "at_the_reference": ["Bi 0.000 0.000 0.000", "Al 1.469 2.544 0.000", "Al 2.937 0.000 0.000", "Al -1.469 -2.544 0.000", "Al 1.469 -2.544 0.000", "Al -2.937 0.000 0.000", "Al -1.469 2.544 0.000", "Al 1.473 0.850 -2.433", "Al -1.473 -0.850 2.433", "Al 1.473 -0.850 2.433", "Al 0.000 -1.700 -2.433", "Al 0.000 1.700 2.433", "Al -1.473 0.850 -2.433", "Al 2.803 1.618 2.315", "Al -2.803 -1.618 -2.315", "Al 0.000 -3.236 2.315", "Al 2.803 -1.618 -2.315", "Al -2.803 1.618 2.315", "Al 0.000 3.236 -2.315", "Al -4.231 -2.443 0.000", "Al 0.000 -4.885 0.000", "Al -4.231 2.443 0.000", "Al 2.844 -3.267 2.331", "Al 1.407 -4.096 -2.331", "Al -1.407 4.096 2.331", "Al -2.844 3.267 -2.331", "Al 1.412 0.815 4.662", "Al -1.412 -0.815 -4.662", "Al 0.000 -1.630 4.662", "Al 1.412 -0.815 -4.662"]}, "run_times": ["r²SCAN relaxation of the perfect crystal, in VASP (1 atoms): 258 s on 16 vCPUs (AMD EPYC).", "r²SCAN relaxation of a fault, with single points of it and of the perfect crystal, in VASP (11 atoms): 968 s on 32 vCPUs (AMD EPYC).", "a search of a guest's sites and forms on the learned potential PET-MAD (132 atoms): 51 s on 16 vCPUs (Intel Xeon).", "r²SCAN runs of the wide cell without a guest, in VASP, 2 runs (132 atoms): 2,512 to 4,060 s each on 32 vCPUs (AMD EPYC).", "r²SCAN relaxation and single point of a guest at one site, in VASP, 5 runs (132 atoms): 4,799 to 6,283 s each on 32 vCPUs (AMD EPYC).", "PBEsol search for the perfect crystal's volume, in VASP (1 atoms): 50 s on 16 vCPUs (AMD EPYC).", "PBEsol single points on r²SCAN's structures, in VASP, 3 runs (132 atoms): 1,499 to 1,621 s each on 32 vCPUs (AMD EPYC, Intel Xeon).", "RPBE search for the perfect crystal's volume, in VASP (1 atoms): 55 s on 16 vCPUs (AMD EPYC).", "RPBE single points on r²SCAN's structures, in VASP, 3 runs (132 atoms): 1,600 to 1,994 s each on 32 vCPUs (AMD EPYC)."]}